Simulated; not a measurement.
{"step": "SiHC(CH3)(NCH3)2* → SiC(CH3)(NCH3)2* + H*", "face": "Co(0001)", "about": "Part of a network of reactions for the thermal atomic layer deposition of Co on itself. The slab was cut from the crystal at rev-vdW-DF2's lattice (a = 2.478, c = 4.003 Å), and is 6.0 Å thick, with its lowest 50% of atoms held. It's a magnet in rev-vdW-DF2, with up to 1.7 μB on an atom, and the learned potentials that proposed its structures take no spin. In rev-vdW-DF2's tests of this slab with Cl, CO and an adatom, a finer k-mesh than the energies' moved an energy of adsorption by up to 0.02 eV (1.2%), a wider cell (where the site was the same) by 0.01 eV (0.7%), and more held layers by 0.02 eV (0.9%), where the percentages are of those energies' mean size. r²SCAN+rVV10 makes the clean slab a stronger magnet than rev-vdW-DF2 does (1.80 μB an atom against 1.67), and can stand apart on it: counted from CH₄ and H₂, it puts a C atom 0.67 eV higher, against at most 0.13 on the pure metals without spin.", "method": "Plane-wave PAW DFT in our DFT code. rev-vdW-DF2 made the structures and vibrations, from starts that learned potentials proposed, and r²SCAN+rVV10, optB88-vdW and RPBE are single points on those structures. optB88-vdW is close kin to rev-vdW-DF2, so their agreement shows little, and RPBE has no dispersion, so it binds large fragments too weakly. A star marks what is adsorbed. Each fragment is alone in its cell on a clean face, where a film that grows is crowded and rough. Energies are electronic, with no zero-point energy unless they say so. The slab is Co64, with its lowest 32 atoms held, in a cell of 0.85 nm² by 22.5 Å, with a dipole correction. Its k-mesh is 2×2 shifted for structures and 3×3 shifted for energies, which are extrapolated from a Gaussian smearing of 0.2 eV. Each energy had a search for lower electronic states. rev-vdW-DF2's also tested for a magnet, and the other methods have spin only where it found one. Wavenumbers are with the slab held still, so by the reduced mass the stretch of a bond to one of its atoms is too low, by up to about half where that atom is much the lighter. Reactants and products are each at their lowest found, and apart, from runs that aren't among those timed here. Atoms count as bonded within 1.22 times the sum of their covalent radii plus 0.1 Å, and hollows of different stacking aren't told apart.", "search": "The learned potential PET-MAD began 18 scans and 40 guesses with the bonds half made, and refined the lowest, which it also tried at 24 other places. Another learned potential climbed from 32 copies of the lowest tops. DFT tried 2 of the lowest paths, and a lower one may exist. Moves between sites and conformers are taken to be faster than the step. One calculator jumped between all these structures, which is the likely cause of any warning on its trajectory's energy.", "known_errors": ["Against 15 barriers of small molecules on Ru, Rh, Ir and NiAl, derived from measurements (three are those of functionals that match molecular beams, one of them RPBE), the mean absolute error was 0.41 eV (46% of the mean size) in rev-vdW-DF2, 0.50 (55%) in r²SCAN+rVV10, 0.35 (39%) in optB88-vdW and 0.16 (18%) in RPBE. On average rev-vdW-DF2 put the 7 from the gas 0.56 eV (77%) too low, the 5 splittings on the surface 0.29 eV (31%) too low and the 3 recombinations 0.28 eV (22%) too high. In rev-vdW-DF2, 29 differences between them of over 0.2 eV (0.87 on average) were 58% off, and 86% had the right sign. So rev-vdW-DF2 missed our pass mark (0.2 eV and 25%, with differences under 50% off and 85% right in sign). RPBE met it. Trends between faces are barely tested. No measured case had a halogen, a precursor or a large ligand, or was on Mo or a silicide.", "A random 162 steps were searched again on PET-MAD alone, about three times as hard and from another seed. In rev-vdW-DF2 its top was over 0.1 eV lower (about 14% of a typical barrier) in 24, and that much higher in 11. Only 10 of the lower ones were converged saddles that lead to the products, and those were at most 0.5 eV lower.", "As a test of the program alone, VASP made r²SCAN+rVV10 single points on the same structures for 1099 steps of smaller fragments without spin. Its barriers differed from our DFT code's by a mean 0.004 eV (0.6% of their mean size), and by at most 0.03."], "outcome": "The top is a saddle that was converged on DFT's forces, with a negative curvature along its mode. DFT relaxations from its two sides gave the structures before and after it. Those could stop at 0.05 eV/Å, so either may be a shelf and no true minimum.", "top_above_the_reactants_eV": {"rev-vdW-DF2": 0.06, "r²SCAN+rVV10": 0.11, "optB88-vdW": 0.08, "RPBE": 0.09, "range": "0.05 eV, of values near zero (0.05 eV without RPBE)"}, "reaction_energy_eV": {"rev-vdW-DF2": -0.87, "r²SCAN+rVV10": -0.92, "optB88-vdW": -0.81, "RPBE": -0.78, "range": "0.14 eV, 17% of their mean size (0.11 eV without RPBE)", "signs": "agree"}, "rates": {"about": "By transition-state theory, at kT/h over the highest in free energy of the top and the two sides, with no tunnelling, diffusion or count of equivalent paths. Where two fragments meet, a constant is per site, and is to be multiplied by both coverages. The adsorbate's atoms vibrate harmonically on a rigid slab, with imaginary modes and those under 50 cm⁻¹ raised to that, which understates the entropy of what is loosely bound.", "°C": [200, 300, 400], "forward": {"rev-vdW-DF2_zero_point_change_to_the_top_eV": -0.04, "rev-vdW-DF2_prefactor_over_the_top_at_300_°C_per_s": "9.4e+12", "log10_rate_constant_per_s": {"rev-vdW-DF2": [12.8, 12.9, 12.9], "r²SCAN+rVV10": [12.2, 12.4, 12.5], "optB88-vdW": [12.5, 12.6, 12.7], "RPBE": [12.4, 12.5, 12.6], "range": [0.6, 0.5, 0.4], "range_without_RPBE": [0.6, 0.5, 0.4]}}, "backward": {"rev-vdW-DF2_zero_point_change_to_the_top_eV": -0.06, "rev-vdW-DF2_prefactor_over_the_top_at_300_°C_per_s": "7.2e+12", "log10_rate_constant_per_s": {"rev-vdW-DF2": [3.5, 5.2, 6.4], "r²SCAN+rVV10": [2.4, 4.3, 5.6], "optB88-vdW": [3.9, 5.5, 6.7], "RPBE": [4.1, 5.7, 6.8], "range": [1.7, 1.4, 1.2], "range_without_RPBE": [1.5, 1.2, 1.1]}}}, "in_rev-vdW-DF2": {"apart": {"SiHC(CH3)(NCH3)2*": "N to 2 Co (×2); Si to 3 Co; H to 1 Co", "SiC(CH3)(NCH3)2*": "N to 2 Co (×2); Si to 3 Co", "H*": "H to 3 Co"}, "along_the_path": {"before": {"eV_against_the_top_on_the_structures_mesh": -0.05, "parting_Si11–H12_Å": 1.67, "bonded": "N to 2 Co (×2); Si to 3 Co; H to 1 Co"}, "top": {"eV_against_the_top_on_the_structures_mesh": 0.0, "parting_Si11–H12_Å": 1.92, "bonded": "N to 2 Co (×2); Si to 3 Co; H to 1 Co"}, "after": {"eV_against_the_top_on_the_structures_mesh": -0.22, "parting_Si11–H12_Å": 2.68, "bonded": "N to 2 Co (×2); Si to 3 Co; H to 3 Co"}}, "at_the_top": {"bonds_to_the_slab_Å": {"N5–Co(s)": [1.97, 2.02], "Si11–Co(s)": [2.25, 2.25, 2.27], "H12–Co(s)": [1.58], "N13–Co(s)": [1.98, 2.0]}, "own_bonds_Å": {"C1–N5": 1.48, "N5–C6": 1.51, "C6–C7": 1.53, "C6–Si11": 2.1, "C6–N13": 1.48, "N13–C14": 1.47}, "bader_charge_e": -0.61, "bader_charges_e": {"C1": 0.3, "N5": -0.95, "C6": 0.13, "C7": 0.01, "Si11": 0.77, "N13": -0.96, "C14": 0.3}, "work_function_eV": {"clean": 5.21, "with_it": 3.81}, "d_band_centre_of_the_bonded_atoms_when_clean_eV": -1.39, "moment_of_the_cell_μB": {"clean": 106.89, "with_it": 104.53}, "largest_move_of_a_slab_atom_Å": 0.34, "wavenumbers_cm-1": "481i 98 104 123 150 205 215 226 245 271 274 294 321 342 354 361 382 446 472 518 636 713 750 968 989 1025 1044 1052 1061 1082 1105 1148 1345 1370 1386 1395 1407 1415 1424 1436 1448 1558 2866 2883 2929 2938 2945 2958 2959 3004 3010", "structure_Å": "C1 0.00 0.00 2.75; H2 0.63 -0.45 3.53; H3 -0.75 0.65 3.22; H4 -0.53 -0.82 2.24; N5 0.82 0.72 1.75; C6 1.46 1.97 2.31; C7 1.64 1.97 3.83; H8 2.33 1.16 4.11; H9 0.71 1.84 4.40; H10 2.11 2.92 4.15; Si11 3.41 2.42 1.66; H12 2.92 4.27 1.45; N13 0.57 3.02 1.75; C14 -0.29 3.71 2.73; H15 -0.98 4.38 2.20; H16 0.31 4.33 3.41; H17 -0.90 3.00 3.33; Co(s) 1.18 -0.31 0.12; Co(s) -0.15 1.80 0.34; Co(s) 2.35 1.73 -0.20; Co(s) 4.88 1.75 0.06; Co(s) 3.61 4.00 0.06; Co(s) 1.11 3.94 0.09"}}, "doubts": ["Some of these results are doubtful; see the notes after them."], "notes_on_the_results": {"doubts": ["SiHC(CH3)(NCH3)2* changes the cell's moment by -2.0 μB in rev-vdW-DF2, but by -0.0 in r²SCAN+rVV10, so their magnetic states may differ.", "The top changes the cell's moment by -2.4 μB in rev-vdW-DF2, but by -0.2 in r²SCAN+rVV10, so their magnetic states may differ."]}, "run_times": ["a search for a fragment's poses with the learned potential PET-MAD (81 atoms): 1,277 s on 16 vCPUs (Intel Xeon).", "a search for a step's saddles with the learned potential PET-MAD (81 atoms): 2,082 s on 16 vCPUs (AMD EPYC).", "rev-vdW-DF2 search for a saddle and its ends in our DFT code, with the learned potential PET-MAD choosing the steps, 2 runs (81 atoms): 1,102 to 2,936 s each on 16 vCPUs (AMD EPYC, Intel Xeon).", "rev-vdW-DF2 relaxation of a slab in our DFT code (64 atoms): 82 s on 16 vCPUs (Intel Xeon).", "rev-vdW-DF2 single point on a slab in our DFT code, with a search for lower electronic states, 3 runs (64 to 81 atoms): 138 to 425 s each on 16 vCPUs (Intel Xeon).", "r²SCAN+rVV10 single point on a slab in our DFT code, with a search for lower electronic states, 2 runs (64 to 81 atoms): 241 to 395 s each on 16 vCPUs (AMD EPYC).", "optB88-vdW single point on a slab in our DFT code, with a search for lower electronic states, 2 runs (64 to 81 atoms): 270 to 277 s each on 16 vCPUs (AMD EPYC, Intel Xeon).", "RPBE single point on a slab in our DFT code, with a search for lower electronic states, 2 runs (64 to 81 atoms): 124 to 215 s each on 16 vCPUs (AMD EPYC).", "searches for saddles and their ends with a learned potential, and not DFT (81 atoms): 45 s on one shared H100.", "rev-vdW-DF2 force constants of an adsorbate by finite differences in our DFT code, 3 runs (81 atoms): 553 to 2,097 s each on 16 vCPUs (AMD EPYC, Intel Xeon)."]}